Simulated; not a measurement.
{"formula": "BaRu2Ga9", "space_group": "P6/mmm", "property": "optical response and colour of a metal", "method": {"name": "r²SCAN", "program": "dft", "known_error": "In our tests on 21 metals, its reflectance near 633 nm missed the measured one by 4 percentage points in the median, but by 19 to 28 in copper, TiN and AuAl₂, and in an earlier test by 38 in VN."}, "notes": ["The spectrum is that of independent particles, without local fields or spin–orbit coupling. The free electrons' damping isn't calculated, but taken as 0.1 eV. The transitions between bands are smeared by 0.1 eV, and their lifetimes, which would smooth peaks and dips, are left out.", "A reflectance is a flat surface's at normal incidence, and the colour is that of its mirror reflection in daylight. They and ε are means over polarisations. The film is free-standing and has that mean ε, and the sunlight is AM1.5G. The sphere is far smaller than the wavelength, and a value for a range is a mean over photon energy.", "The lowest plasmon is taken as the first energy at which ε₁ rises through zero with an ε₂ under 2, or under 5 if that zero is sharp. The strongest peak of energy loss can lie far higher. Over 8 eV ε₁ often grazes zero, so the plasmon can be many eV wide, and another zero could have counted. Its energy hasn't been tested against measurement."], "values": {"unscreened_plasma_energy_of_free_electrons_eV": 3.64, "least_unscreened_plasma_energy_over_polarisations_eV": 3.29, "polarisation_of_plasmon_and_onset": "along c", "lowest_plasmon_eV": 13.53, "interband_onset_eV": null, "reflectance_percent": {"450 nm": 56, "550 nm": 52, "633 nm": 57, "650 nm": 57}, "permittivity_at_633_nm": {"ε1": 3.3, "ε2": 29}, "interband_ε2": {"0.5 eV": 33, "0.75 eV": 16, "1 eV": 19, "1.25 eV": 16, "1.5 eV": 22, "2 eV": 27, "3 eV": 18, "5 eV": 9.6}, "colour_CIELAB": {"L*": 78, "a*": 3, "b*": -2, "C*": 4}, "sunlight_absorbed_by_an_opaque_piece_percent": 46, "daylight_through_a_10_nm_film_percent": 19, "width_of_hyperbolic_range_eV": 0.0, "absorption_of_a_small_sphere_in_water_um2_per_um3": {"400 to 700 nm": 11, "700 to 1350 nm": 3.8}, "mean_interband_ε2_from_800_to_2500_nm": 19}, "structure": {"cell": {"a": 8.189, "c": 3.917}, "sites": [["Ba", "1a", 0, 0, 0], ["Ru", "2c", "1/3", "2/3", 0], ["Ga", "3f", 0.5, 0, 0], ["Ga", "6m", 0.2074, 0.4148, 0.5]], "relaxed_in": "r²SCAN", "starting_structure": "a calculated one from the Alexandria database"}, "ground_state": {"method": "r²SCAN", "program": "dft", "energy_above_hull_meV_per_atom": 65, "magnetic_order": "none"}, "notes_on_the_results": {"notes": ["The free electrons' plasma energy is 3.64 eV (3.3 across c and 4.3 along c). The plasmon is given for light polarised along c, where the crystal conducts best. That polarisation's ε₁ first rises through zero at 0.91 eV, but with an ε₂ of 6.6 that is too damped to count as a plasmon. The lowest zero that is sharp, or has little loss, is the plasmon at 13.53 eV.", "Up to 8 eV, the mean ε₂ of the transitions between bands has a local peak of 30 at 1.8 eV. For light polarised along c, the ε₂ of the transitions between bands is already over 1 at 0.3 eV, the lowest energy that is looked at, so no onset is given. A clear window, in which it stays under 1 just above the plasmon, is looked for only where the plasmon lies under 5 eV.", "At 633 nm, by axis, ε is 2.1 + 34i across c and 5.8 + 19i along c. Depending on the polarisation, it reflects 61% across c and 49% along c, a contrast of 12 points.", "Between 0.5 and 5 eV, a small sphere of it in water absorbs with its most prominent peak at 0.87 eV, where its cross-section for each volume is 6.3 μm² per μm³ and ε is −2.8 + 7.0i for the polarisation that absorbs most. By 5 eV that cross-section has risen further, to 52. The sphere's plasmon needs ε₁ near −3.5 and a small ε₂.", "From 3.19 eV to 3.91 eV, ε₁ is negative for one polarisation and positive for another, and that is the widest of several such stretches. But to count as hyperbolic it has to be larger in size than ε₂ in both, and no such range is 0.05 eV wide. Within that stretch it comes nearest at 3.44 eV, where ε is −4.3 + 14i across c and 3.4 + 15i along c."]}, "run_times": {"this_property": ["r²SCAN single point with independent-particle optics (12 atoms, 297 k-points, 163 bands, k·p interpolation between the k-points): 2.2 min on 4 vCPUs (Intel Xeon)."]}}